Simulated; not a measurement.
{"material": "amorphous SiO₂/largely crystalline HfO₂ with an oxide layer of 75% Al and 25% Ba", "family": "dipole layers between amorphous silica and largely crystalline hafnia", "design": {"dopant": "Ba", "codopant": "Al", "share": 75}, "added_cations_1e14_per_cm2": {"Al": 5.44, "Ba": 1.81}, "method": "Learned potentials made this structure. NEP89 quenched the two films, and PET-MAD relaxed them, and then, with every mass set to 25 u, melted the middle of the stack at 5000 K, held it at 3200 K for 4.5 ps, cooled it to 1400 K in 9 ps and then to 100 K, and relaxed it. r²SCAN at 500 eV (PAW, Γ point, dipole correction) then relaxed it for up to 12 steps, towards 0.12 eV/Å. Atoms tagged 0 stayed where the potentials put them, and those tagged 2 moved as one body. The undoped stacks' and crystalline oxides' values were calculated beforehand in the DFT code, with the same PAW files. A threshold shift is the vacuum step of a blank, which is the same stack with a layer of HfO₂, less this stack's.", "check_against_measurements": "This method missed its check: for six elements, differences between mean shifts were 0.32 V off, where 0.25 was allowed and predicting no change gives 0.44. That supports a large change's direction, and not its size. The other quantities are unchecked. Measured with Al alone, in other stacks: +40 mV for each 10¹⁴/cm² (Suarez-Segovia et al., IEEE Electron Device Letters), and +0.12 V for 0.56 nm of its oxide (Zheng et al., IEEE Transactions on Electron Devices, 2022). No measured shift was compared for Ba.", "limits": "There is no silicon channel, gate metal or fixed charge, and the layer was put at the interface by hand. The potentials have no explicit long-range electrostatics. PET-MAD's energies favour large dipoles more than r²SCAN's do, so it probably exaggerates differences between layers. The slab's free faces can set its gap. The melt's height is fixed by an assumed volume for each oxide, which the added thickness mostly repeats.", "note": "This is one small glass. Its step scatters from glass to glass by 0.6 to 1.2 V, depending on the layer, so only the mean of many is a prediction. A state's shares are as the DFT code divides it among the atoms, and another division would give other shares.", "zero_of_the_shifts": "The blank only adds HfO₂ to HfO₂, which should shift nothing, yet its vacuum step lies 0.26 ± 0.05 V from that of the stack with no layer, for an unknown cause. So the zero of these shifts is unsure by about that much, and those from the blank were mostly more negative than the measured ones.", "threshold_shift_of_all_cells_V": {"mean": -0.43, "standard_error": 0.08, "cells": 127, "mean_from_the_stack_with_no_layer": -0.165}, "r2SCAN": {"vacuum_step_hafnia_less_silica_eV": -0.483, "slab_gap_eV": 4.377, "highest_filled_state_shares": {"Si": 0.0, "O": 0.95, "Hf": 0.02, "Al": 0.03, "Ba": 0.0}, "lowest_empty_state_shares": {"Si": 0.01, "O": 0.46, "Hf": 0.49, "Al": 0.02, "Ba": 0.03}, "threshold_shift_V": -0.764, "largest_force_left_eV_per_angstrom": 1.403, "dopants": {"Al": {"effective_coordination_number": 3.95, "oxygen_bond_angstrom": 1.776, "share_of_its_oxygens_on_Si": 0.32, "share_of_its_oxygens_on_Hf": 0.58}, "Ba": {"effective_coordination_number": 5.01, "oxygen_bond_angstrom": 2.709, "share_of_its_oxygens_on_Si": 0.2, "share_of_its_oxygens_on_Hf": 0.7}}, "Si_O_Si_bridges": 43, "oxygens_on_one_Si": 9, "O_O_bonds": 0}, "structure_from_the_learned_potentials": {"cell_angstrom": [10.5, 10.5, 29.0], "elements": "Si O O O O O O Si O Si O O Si O Si Si O O O O O O O Si O Si Si Si O Si O O Si O Si O O O Si Si O O O O O O Si Si O O O O O O Si Si O O O O O Si Si O O O O Si O Si O Si Hf O O Hf O O Hf Hf Hf O O Hf O O Hf O O O O O O Hf Hf O O Hf O O O O O O O O Hf O O Hf O O Hf Hf O O Hf O O O O O O Hf O Hf O O O Hf O O O Hf Hf Hf Hf O O O O O Hf Hf O O O Al O O O O O O Al Al Ba O Al Al Ba Al O", "tags": "1110101010101110100110010101011000111110100101100001110011010011010000012111122211122211212122121112111211122212212212112221211112122121212122221111111111111111111", "positions_angstrom": [[8.335, 3.896, 11.703], [3.384, 1.462, 12.291], [0.718, 6.65, 11.563], [4.388, 4.452, 6.195], [1.453, 8.32, 9.74], [7.135, 4.186, 6.128], [0.376, 1.528, 12.044], [8.097, 5.47, 6.503], [7.819, 2.936, 12.866], [2.338, 1.19, 5.939], [6.394, 1.298, 9.928], [5.652, 2.505, 7.572], [5.988, 7.667, 9.664], [7.292, 6.765, 9.746], [0.331, 5.369, 12.456], [0.326, 8.301, 8.564], [6.833, 9.181, 10.037], [5.387, 7.601, 8.172], [7.51, 8.94, 7.106], [5.271, 2.242, 13.972], [2.976, 8.043, 12.028], [2.685, 3.723, 7.907], [7.8, 0.941, 7.696], [0.34, 2.829, 10.99], [9.202, 10.196, 5.55], [6.054, 10.494, 10.83], [0.176, 9.542, 5.882], [1.521, 8.021, 11.368], [9.549, 5.746, 5.802], [3.284, 0.837, 10.83], [6.856, 0.277, 12.181], [5.148, 8.707, 5.91], [6.307, 1.23, 8.344], [0.181, 9.492, 7.496], [0.422, 0.052, 11.338], [4.653, 6.406, 13.301], [9.396, 8.172, 9.382], [4.862, 7.158, 10.644], [7.319, 5.236, 9.225], [5.132, 10.328, 6.167], [8.271, 8.368, 12.004], [1.743, 5.409, 5.967], [5.978, 4.854, 8.409], [1.03, 4.058, 11.744], [0.517, 6.892, 7.774], [3.487, 1.933, 9.649], [4.527, 7.546, 12.202], [0.481, 6.482, 6.2], [0.49, 7.967, 5.414], [2.345, 2.781, 5.482], [3.814, 0.568, 5.622], [1.83, 0.2, 10.507], [9.472, 10.353, 10.604], [9.297, 3.061, 10.7], [2.765, 4.144, 6.337], [6.256, 7.944, 6.842], [7.266, 4.405, 10.602], [2.714, 3.237, 14.049], [8.501, 5.274, 8.078], [4.476, 10.231, 10.693], [6.557, 0.323, 5.504], [7.849, 10.387, 6.435], [3.684, 1.992, 13.819], [0.679, 9.199, 12.177], [1.267, 0.123, 5.31], [0.958, 2.554, 9.546], [5.297, 0.058, 7.792], [2.272, 2.344, 8.652], [1.971, 1.234, 7.523], [5.749, 4.013, 7.018], [7.004, 6.656, 6.223], [8.635, 8.925, 10.577], [9.949, 2.269, 23.255], [3.793, 8.417, 15.333], [8.175, 1.766, 15.538], [1.247, 3.98, 18.109], [2.362, 0.352, 20.037], [3.551, 4.018, 23.682], [2.109, 7.516, 22.16], [4.7, 5.766, 23.248], [3.665, 5.703, 19.637], [6.199, 10.022, 14.733], [2.601, 7.6, 20.082], [9.947, 5.768, 23.264], [5.949, 5.767, 21.663], [5.991, 0.516, 23.629], [8.976, 2.201, 19.657], [10.189, 0.568, 19.873], [8.8, 7.519, 23.69], [4.829, 7.277, 19.006], [8.803, 0.525, 23.69], [8.107, 9.741, 17.868], [8.8, 4.017, 23.685], [4.698, 9.264, 23.254], [9.165, 9.347, 19.668], [0.699, 9.262, 21.678], [8.047, 4.011, 20.092], [7.063, 1.436, 13.926], [7.396, 6.482, 17.986], [0.742, 4.02, 23.628], [5.51, 9.28, 17.615], [10.23, 5.32, 18.533], [10.418, 2.377, 18.256], [3.227, 9.265, 21.866], [0.243, 8.95, 18.633], [4.729, 3.979, 19.36], [3.681, 9.212, 19.455], [8.478, 2.27, 21.866], [0.743, 0.518, 23.628], [7.364, 7.518, 22.157], [8.531, 10.114, 14.052], [3.551, 7.516, 23.681], [9.95, 9.268, 23.265], [8.612, 5.785, 19.445], [8.477, 9.27, 21.879], [3.223, 5.767, 21.865], [4.529, 10.119, 15.837], [0.706, 2.267, 21.673], [2.261, 3.928, 20.084], [0.103, 10.312, 16.388], [0.697, 5.771, 21.677], [3.23, 2.265, 21.872], [5.992, 4.023, 23.629], [3.689, 2.346, 19.656], [3.552, 0.514, 23.685], [6.474, 0.494, 18.35], [2.532, 5.576, 18.107], [8.209, 7.613, 20.141], [2.48, 2.147, 18.092], [7.365, 0.52, 22.162], [7.691, 0.514, 20.068], [8.476, 5.77, 21.875], [5.991, 7.513, 23.624], [8.837, 9.537, 15.949], [7.362, 4.02, 22.157], [1.09, 0.411, 18.352], [4.698, 2.267, 23.261], [5.921, 6.868, 16.02], [5.952, 2.273, 21.678], [5.762, 1.493, 16.747], [0.741, 7.519, 23.638], [5.952, 9.263, 21.671], [2.113, 4.016, 22.156], [2.114, 0.516, 22.158], [2.799, 9.698, 17.754], [1.147, 3.986, 16.165], [8.689, 7.554, 15.806], [7.171, 9.223, 13.174], [4.847, 0.595, 19.508], [5.618, 8.654, 12.567], [3.246, 0.818, 14.869], [0.897, 5.489, 13.933], [3.21, 5.783, 15.551], [7.486, 4.422, 16.143], [4.442, 6.806, 14.987], [7.585, 6.144, 16.213], [1.46, 7.47, 16.718], [9.217, 5.108, 12.36], [2.144, 4.658, 14.87], [7.188, 2.785, 16.603], [0.309, 1.919, 14.852], [5.94, 7.522, 17.702], [7.636, 2.227, 18.206]]}, "structure_after_r2SCAN": {"cell_angstrom": [10.5, 10.5, 29.0], "elements": "Si O O O O O O Si O Si O O Si O Si Si O O O O O O O Si O Si Si Si O Si O O Si O Si O O O Si Si O O O O O O Si Si O O O O O O Si Si O O O O O Si Si O O O O Si O Si O Si Hf O O Hf O O Hf Hf Hf O O Hf O O Hf O O O O O O Hf Hf O O Hf O O O O O O O O Hf O O Hf O O Hf Hf O O Hf O O O O O O Hf O Hf O O O Hf O O O Hf Hf Hf Hf O O O O O Hf Hf O O O Al O O O O O O Al Al Ba O Al Al Ba Al O", "tags": "1110101010101110100110010101011000111110100101100001110011010011010000012111122211122211212122121112111211122212212212112221211112122121212122221111111111111111111", "positions_angstrom": [[8.253, 3.861, 11.675], [3.199, 1.717, 12.23], [0.688, 6.693, 11.622], [4.388, 4.452, 6.195], [1.438, 8.325, 9.747], [7.135, 4.186, 6.128], [0.353, 1.544, 12.055], [8.097, 5.47, 6.503], [7.641, 2.919, 12.8], [2.338, 1.19, 5.939], [6.428, 1.297, 9.929], [5.652, 2.505, 7.572], [5.967, 7.662, 9.686], [7.273, 6.758, 9.762], [0.19, 5.418, 12.484], [0.326, 8.301, 8.564], [6.801, 9.178, 10.076], [5.387, 7.601, 8.172], [7.51, 8.94, 7.106], [4.866, 2.569, 14.004], [2.977, 8.144, 11.99], [2.685, 3.723, 7.907], [7.8, 0.941, 7.696], [0.323, 2.862, 11.026], [9.202, 10.196, 5.55], [6.104, 10.524, 10.872], [0.176, 9.542, 5.882], [1.503, 8.05, 11.385], [9.549, 5.746, 5.802], [3.277, 0.918, 10.86], [6.918, 0.238, 12.229], [5.148, 8.707, 5.91], [6.307, 1.23, 8.344], [0.181, 9.492, 7.496], [0.443, 0.09, 11.323], [4.296, 6.339, 13.334], [9.39, 8.18, 9.391], [4.834, 7.162, 10.666], [7.314, 5.238, 9.219], [5.132, 10.328, 6.167], [8.335, 8.473, 12.059], [1.743, 5.409, 5.967], [5.978, 4.854, 8.409], [0.934, 4.124, 11.787], [0.517, 6.892, 7.774], [3.52, 1.906, 9.595], [4.467, 7.492, 12.246], [0.481, 6.482, 6.2], [0.49, 7.967, 5.414], [2.345, 2.781, 5.482], [3.814, 0.568, 5.622], [1.858, 0.216, 10.511], [9.504, 10.387, 10.56], [9.275, 3.045, 10.711], [2.765, 4.144, 6.337], [6.256, 7.944, 6.842], [7.213, 4.356, 10.547], [2.23, 3.283, 14.141], [8.501, 5.274, 8.078], [4.512, 10.348, 10.902], [6.557, 0.323, 5.504], [7.849, 10.387, 6.435], [3.297, 2.148, 13.817], [0.665, 9.241, 12.172], [1.267, 0.123, 5.31], [0.996, 2.59, 9.596], [5.297, 0.058, 7.792], [2.272, 2.344, 8.652], [1.971, 1.234, 7.523], [5.749, 4.013, 7.018], [7.004, 6.656, 6.223], [8.673, 8.954, 10.606], [9.071, 2.238, 23.413], [3.346, 8.438, 15.233], [7.565, 1.941, 15.48], [0.497, 4.012, 18.262], [1.597, 0.398, 20.255], [2.673, 3.987, 23.84], [1.23, 7.485, 22.318], [3.821, 5.735, 23.406], [2.925, 5.697, 19.819], [5.628, 10.309, 14.414], [1.79, 7.535, 20.277], [9.069, 5.737, 23.422], [5.071, 5.736, 21.821], [5.113, 0.485, 23.787], [8.214, 2.154, 19.822], [9.436, 0.461, 19.913], [7.921, 7.488, 23.848], [4.017, 7.359, 19.078], [7.924, 0.494, 23.848], [7.285, 9.7, 17.987], [7.922, 3.986, 23.843], [3.819, 9.232, 23.412], [8.332, 9.314, 19.771], [-0.18, 9.23, 21.836], [7.255, 3.956, 20.241], [6.54, 1.587, 13.894], [6.578, 6.455, 18.228], [-0.136, 3.989, 23.786], [4.839, 9.3, 17.511], [9.463, 5.284, 18.709], [9.694, 2.439, 18.498], [2.348, 9.234, 22.024], [-0.89, 8.82, 18.33], [3.948, 3.95, 19.593], [2.849, 9.188, 19.748], [7.6, 2.238, 22.024], [-0.136, 0.487, 23.786], [6.486, 7.487, 22.315], [8.138, 9.694, 14.661], [2.672, 7.485, 23.839], [9.071, 9.236, 23.423], [7.847, 5.74, 19.635], [7.599, 9.239, 22.037], [2.345, 5.736, 22.023], [4.161, 10.16, 15.637], [-0.173, 2.236, 21.831], [1.458, 3.926, 20.229], [-0.3, 10.596, 16.584], [-0.181, 5.74, 21.834], [2.351, 2.234, 22.03], [5.113, 3.992, 23.787], [2.909, 2.306, 19.864], [2.673, 0.483, 23.843], [5.688, 0.473, 18.417], [1.839, 5.567, 18.261], [7.448, 7.576, 20.328], [1.742, 2.118, 18.256], [6.487, 0.488, 22.32], [6.894, 0.453, 20.196], [7.598, 5.738, 22.033], [5.112, 7.482, 23.782], [8.631, 9.192, 16.539], [6.484, 3.988, 22.314], [0.391, 0.488, 18.452], [3.819, 2.235, 23.419], [5.416, 6.923, 16.1], [5.073, 2.242, 21.836], [5.134, 1.462, 16.753], [-0.137, 7.488, 23.796], [5.074, 9.231, 21.829], [1.235, 3.985, 22.314], [1.236, 0.484, 22.316], [1.894, 9.544, 18.112], [0.604, 4.013, 16.291], [8.336, 7.251, 16.239], [7.141, 9.185, 13.28], [4.064, 0.57, 19.577], [5.705, 8.397, 12.69], [2.874, 0.876, 14.737], [0.572, 5.548, 14.018], [2.82, 5.768, 15.68], [6.803, 4.398, 16.409], [4.003, 6.802, 15.0], [6.995, 6.09, 16.495], [1.064, 7.441, 16.757], [9.088, 5.128, 12.288], [1.693, 4.656, 15.048], [6.547, 2.732, 16.681], [-0.313, 1.974, 14.892], [5.191, 7.551, 17.783], [6.976, 2.12, 18.282]]}, "run_times": ["melt and quench of 2 cells with the learned potential PET-MAD, 64 runs (163 atoms): 2,420 to 5,878 s each on 4 vCPUs (AMD EPYC, Intel Xeon).", "r²SCAN relaxation, 127 runs (163 atoms): 106 to 1,000 s each on 16 vCPUs (AMD EPYC, Intel Xeon).", "HSE06 single point, 4 runs (163 atoms): 404 to 1,352 s each on 16 vCPUs (AMD EPYC, Intel Xeon)."]}